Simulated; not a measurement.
{"material": "amorphous Si₆₂Ge₂₄B₁₄ oxide", "family": "silicate glasses and oxynitrides", "design": {"base": "Si", "second": "B", "second_percent": 14, "third": "Ge", "third_percent": 24, "fourth": null, "fourth_percent": 0, "nitrogen": 0}, "nominal_atomic_percent": {"B": 4.78, "Ge": 8.19, "O": 65.87, "Si": 21.16}, "method": "One cell of this glass, which learned potentials quenched from the melt and DFT then relaxed. One cell's values scatter about the glass's. Springs kept the hot anions from pairing. So fast a quench leaves more disorder than a real glass has, and the composition may really crystallise or unmix. VASP then calculated the cells in r²SCAN+rVV10 at one k-point, without spin. A cell counts as relaxed if no force is over 0.15 eV/Å. A learned potential proposes how the ions follow a strain or a field, and directions in which it slides are pinned. That can leave one cell's modulus a fifth too high. The moduli are Voigt's averages, an upper bound. Neighbours are counted within 1.32 times the cation's usual distance to its three nearest anions, and their means are over the cations. The mean bond length averages each kind of bond's median. The formation energy is from the elements' crystals and molecules, whose runs had their own cutoff and k-meshes, with no correction. The electrons' responses are plain r²SCAN's. The spectrum is of independent electrons on a finer mesh, with the empty bands raised by HSE06's shift. Tauc's line is fitted where α is 30,000 to 100,000 per cm, and no gap is given where it ends well below the cells' lowest transitions. The index is at 633 nm, from ε∞ in a finite field, with that spectrum's dispersion.", "check_against_measurements": {"summary": "Against measurements on dense films and bulk glasses of oxides and oxynitrides, this method's mean error, and its root-mean-square error in a change, were: density 1% low and 5% (45 cases); Young's modulus 18% low and 21% (29 cases); index 1% high and 3% (34 cases); dielectric constant κ 3% low and 37% (76 cases); Tauc gap 13% low and 23% (31 cases, and 1 with no value). Over amorphous materials of all sorts, they were 1% high and 2% for 50 bond lengths, and 1% high and 13% for 53 coordination numbers. No formation energy or thermal conductivity was compared.", "properties": {"density": {"bar": "met", "least_change_taken_as_resolved": "12%"}, "Young's modulus": {"bar": "missed, with an error in a change of 21% (23% among films), against a bar of 11% and 64% for predicting no change", "least_change_taken_as_resolved": "26%"}, "refractive index": {"bar": "missed, with an error in a change of 4.1% among films, against a bar of 3.5% and 19% for predicting no change", "least_change_taken_as_resolved": "7%"}, "dielectric constant κ": {"bar": "missed, with an error in a change of 37% (45% among films), against a bar of 15% and 90% for predicting no change", "least_change_taken_as_resolved": "45%"}, "Tauc gap": {"bar": "missed, with an error in a change of 23%, against a bar of 9% and 39% for predicting no change", "least_change_taken_as_resolved": "26%"}, "mean bond length": {"bar": "missed, with an error in a change of 2.7% among films, against a bar of 2% and 22% for predicting no change", "least_change_taken_as_resolved": "4%"}, "mean coordination number": {"bar": "missed, with an error in a change of 13% (15% among films), against a bar of 10% and 69% for predicting no change", "least_change_taken_as_resolved": "17%"}}}, "atoms_in_the_cell": {"B": 4, "Ge": 8, "O": 64, "Si": 21}, "density_g_per_cm3": 2.551, "youngs_modulus_gpa": 57.377, "mean_coordination": 3.879, "mean_bond_length_angstrom": 1.627, "formation_energy_ev_per_atom": -2.623, "static_dielectric_constant": 4.253, "refractive_index": 1.5, "tauc_gap_ev": 5.825, "bulk_modulus_gpa": 36.358, "shear_modulus_gpa": 23.192, "electronic_dielectric_constant": 2.222, "hse06_gap_between_levels_at_gamma_ev": 6.015, "failures": [], "structure_from_the_learned_potential": {"cubic_cell_side_angstrom": 11.348, "positions_angstrom": {"B": [[9.507, 5.344, 7.178], [1.64, 5.091, 5.827], [9.582, 6.872, 1.975], [3.351, 0.847, 3.889]], "Ge": [[9.495, 10.009, 6.489], [6.758, 7.932, 4.915], [5.464, 10.986, 5.304], [9.801, 7.187, 4.929], [5.909, 4.868, 4.839], [8.817, 3.695, 9.162], [10.843, 1.821, 1.594], [3.014, 1.593, 8.426]], "O": [[0.275, 7.722, 8.431], [2.53, 2.833, 9.57], [0.822, 0.988, 0.849], [5.751, 9.259, 5.315], [9.681, 5.703, 5.85], [7.252, 1.786, 7.093], [9.34, 1.325, 0.909], [2.044, 6.213, 2.13], [9.484, 6.219, 8.218], [7.166, 4.275, 9.329], [10.999, 3.54, 1.352], [8.94, 1.905, 4.991], [4.984, 3.163, 10.454], [3.853, 2.34, 7.101], [9.312, 4.014, 7.503], [7.445, 3.226, 0.356], [8.738, 2.031, 9.747], [10.018, 6.737, 3.278], [0.538, 5.637, 0.067], [10.995, 8.345, 5.521], [6.419, 6.362, 5.66], [1.117, 5.701, 6.939], [3.412, 2.076, 4.489], [7.081, 11.15, 9.064], [9.86, 10.746, 4.881], [2.061, 8.118, 6.479], [1.344, 10.425, 5.57], [3.974, 7.081, 3.679], [2.619, 0.669, 2.762], [7.276, 7.405, 11.089], [3.991, 0.5, 9.364], [5.928, 5.281, 0.107], [1.828, 5.785, 4.666], [7.017, 3.571, 5.088], [9.54, 5.748, 1.203], [5.409, 11.268, 7.03], [9.682, 7.967, 10.169], [4.0, 11.096, 4.385], [2.507, 7.326, 11.187], [10.823, 1.328, 3.241], [9.221, 8.697, 7.643], [5.38, 10.146, 10.83], [4.394, 4.359, 5.499], [10.82, 10.735, 7.424], [9.931, 4.365, 10.329], [0.072, 1.344, 5.753], [6.553, 7.715, 3.203], [5.001, 7.244, 1.266], [3.01, 4.744, 0.049], [1.688, 8.292, 3.863], [8.454, 8.302, 5.164], [6.972, 0.779, 0.075], [8.061, 9.827, 11.132], [7.9, 10.7, 6.628], [3.158, 2.248, 0.758], [3.008, 10.993, 0.335], [1.944, 3.768, 5.912], [6.483, 0.945, 4.672], [3.217, 9.311, 9.647], [5.712, 5.241, 3.128], [1.712, 0.676, 7.748], [9.216, 8.074, 1.435], [4.897, 7.286, 9.998], [2.765, 6.883, 8.619]], "Si": [[10.019, 7.704, 8.617], [8.176, 1.837, 11.286], [2.407, 0.883, 1.185], [1.529, 7.111, 7.626], [5.792, 6.851, 11.254], [5.289, 6.788, 2.775], [8.579, 8.313, 11.294], [10.228, 0.987, 4.691], [3.415, 3.263, 10.88], [6.925, 0.241, 7.551], [1.215, 8.842, 5.311], [3.875, 10.594, 10.38], [6.372, 3.955, 10.718], [3.344, 7.717, 9.867], [2.378, 6.838, 3.572], [10.561, 4.78, 0.396], [2.039, 5.952, 0.533], [7.416, 2.051, 5.473], [3.409, 3.098, 5.738], [0.682, 0.139, 6.647], [6.855, 10.757, 10.606]]}}, "structure_relaxed_by_dft": {"cubic_cell_side_angstrom": 11.337, "positions_angstrom": {"B": [[9.514, 5.325, 7.167], [1.627, 5.082, 5.817], [9.576, 6.864, 1.979], [3.34, 0.846, 3.887]], "Ge": [[9.476, 9.982, 6.473], [6.753, 7.933, 4.921], [5.441, 10.978, 5.312], [9.802, 7.182, 4.926], [5.906, 4.867, 4.834], [8.817, 3.676, 9.144], [10.837, 1.826, 1.595], [3.013, 1.595, 8.417]], "O": [[0.28, 7.721, 8.422], [2.519, 2.834, 9.56], [0.821, 0.993, 0.836], [5.736, 9.249, 5.326], [9.68, 5.697, 5.841], [7.241, 1.787, 7.094], [9.327, 1.337, 0.918], [2.048, 6.206, 2.125], [9.493, 6.193, 8.216], [7.168, 4.274, 9.305], [10.998, 3.543, 1.356], [8.92, 1.894, 4.976], [4.978, 3.163, 10.417], [3.857, 2.343, 7.095], [9.322, 3.99, 7.484], [7.434, 3.228, 0.345], [8.723, 2.012, 9.734], [10.015, 6.715, 3.28], [0.537, 5.64, 0.06], [10.99, 8.342, 5.524], [6.43, 6.355, 5.658], [1.1, 5.7, 6.925], [3.41, 2.075, 4.486], [7.066, 11.139, 9.064], [9.847, 10.728, 4.864], [2.071, 8.111, 6.469], [1.342, 10.424, 5.57], [3.976, 7.072, 3.69], [2.612, 0.673, 2.754], [7.275, 7.395, 11.088], [3.991, 0.505, 9.359], [5.915, 5.278, 0.096], [1.82, 5.778, 4.658], [7.019, 3.578, 5.088], [9.528, 5.745, 1.195], [5.389, 11.256, 7.04], [9.677, 7.951, 10.165], [3.975, 11.076, 4.394], [2.512, 7.323, 11.169], [10.822, 1.328, 3.239], [9.207, 8.668, 7.632], [5.369, 10.128, 10.824], [4.384, 4.363, 5.487], [10.796, 10.717, 7.417], [9.929, 4.337, 10.32], [0.057, 1.347, 5.757], [6.554, 7.716, 3.205], [4.995, 7.245, 1.266], [3.01, 4.742, 0.051], [1.683, 8.285, 3.854], [8.457, 8.308, 5.156], [6.959, 0.776, 0.088], [8.055, 9.817, 11.121], [7.885, 10.688, 6.627], [3.168, 2.239, 0.749], [3.0, 10.973, 0.332], [1.937, 3.759, 5.91], [6.454, 0.954, 4.68], [3.207, 9.305, 9.619], [5.716, 5.241, 3.118], [1.702, 0.679, 7.752], [9.211, 8.072, 1.446], [4.899, 7.294, 9.985], [2.767, 6.865, 8.605]], "Si": [[10.01, 7.685, 8.611], [8.163, 1.834, 11.276], [2.403, 0.88, 1.178], [1.529, 7.103, 7.615], [5.788, 6.85, 11.244], [5.288, 6.791, 2.775], [8.578, 8.306, 11.29], [10.212, 0.983, 4.684], [3.415, 3.264, 10.864], [6.911, 0.241, 7.552], [1.223, 8.843, 5.304], [3.869, 10.58, 10.365], [6.365, 3.957, 10.689], [3.344, 7.712, 9.845], [2.378, 6.831, 3.569], [10.552, 4.778, 0.393], [2.038, 5.952, 0.529], [7.402, 2.053, 5.472], [3.405, 3.098, 5.73], [0.67, 0.142, 6.65], [6.844, 10.743, 10.604]]}}, "run_times": ["melt and quench on the learned potential PET-MAD-S 1.6 (with VASP's single points, to correct its pressure), 6 runs (97 to 102 atoms): 7,859 to 9,323 s each on 4 vCPUs (AMD EPYC).", "r²SCAN+rVV10 relaxation in VASP, 6 runs (97 to 102 atoms): 608 to 1,764 s each on 16 vCPUs (AMD EPYC, Intel Xeon).", "r²SCAN response to a field in VASP, 4 runs (97 to 102 atoms): 900 to 2,322 s each on 16 vCPUs (AMD EPYC, Intel Xeon).", "r²SCAN+rVV10 force constants in VASP, 4 runs (97 to 102 atoms): 886 to 2,723 s each on 16 vCPUs (AMD EPYC, Intel Xeon).", "r²SCAN+rVV10 elastic constants in VASP, 5 runs (97 to 102 atoms): 1,452 to 3,715 s each on 16 vCPUs (AMD EPYC, Intel Xeon).", "HSE06 levels in VASP, 4 runs (97 to 102 atoms): 176 to 258 s each on 16 vCPUs (AMD EPYC).", "r²SCAN optical spectrum in VASP, 4 runs (97 to 102 atoms): 579 to 1,012 s each on 16 vCPUs (AMD EPYC, Intel Xeon).", "r²SCAN response to a field in VASP (again, by damped steps, as the Born charges had missed their sum rule), 2 runs (97 to 100 atoms): 1,639 to 2,908 s each on 16 vCPUs (AMD EPYC, Intel Xeon).", "r²SCAN+rVV10 elastic constants in VASP, with no result: 2,100 s on 16 vCPUs (AMD EPYC)."]}